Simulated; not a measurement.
{"formula": "Ca2Cu2Zn", "space_group": "Immm", "property": "electric field gradients and quadrupole couplings", "method": {"name": "r²SCAN", "program": "dft", "known_error": "In our tests on 74 crystals, 83 quadrupole couplings of various elements lay typically 10% from the measured ones, and within 25% four times in five, though small ones can be far off."}, "notes": ["The gradients are for atoms at rest. Vzz is the tensor's principal value of largest size. A coupling is the size of eQVzz/h, for the isotope's tabulated quadrupole moment Q (Stone, IAEA, INDC(NDS)-0833, 2021)."], "caution": "Some of these results are doubtful; see the notes after them.", "structure": {"cell": {"a": 4.254, "b": 5.37, "c": 9.052}, "sites": [["Ca", "4i", 0, 0, 0.307], ["Cu", "4g", 0, 0.2474, 0], ["Zn", "2b", 0, 0.5, 0.5]], "relaxed_in": "r²SCAN", "starting_structure": "a calculated one from the Alexandria database"}, "values": {"sites": {"Ca": {"Vzz_1e21_V_per_m2": -1.5, "asymmetry": 0.52, "isotope": "43Ca", "quadrupole_coupling_size_MHz": 1.48, "highest_NQR_line_MHz": 0.309}, "Cu": {"Vzz_1e21_V_per_m2": 4.78, "asymmetry": 0.49, "Vzz_axis": "along c", "isotope": "63Cu", "quadrupole_coupling_size_MHz": 25.4, "highest_NQR_line_MHz": 13.2}, "Zn": {"Vzz_1e21_V_per_m2": 4.13, "asymmetry": 0.48, "isotope": "67Zn", "quadrupole_coupling_size_MHz": 12.2, "highest_NQR_line_MHz": 3.51}}}, "ground_state": {"method": "r²SCAN", "program": "dft", "energy_above_hull_meV_per_atom": 2, "magnetic_order": "none"}, "notes_on_the_results": {"notes": ["By Löwdin's projections, Cu's d orbitals hold 9.78 electrons, and dxy + dx²−y² − (dxz + dyz)/2 − dz² is −0.01, with z along the axis of Vzz. These counts move charge from anions to cations, so they compare only between sites with like neighbours, and to about 0.03 electron. A positive imbalance makes Vzz more positive, but uneven p orbitals, which aren't counted, often outweigh it.", "At Ca and Zn, a coarser mesh of k-points may change the gradient by up to a quarter, or by 0.04 × 10²¹ V/m² where it is small."]}, "run_times": {"this_property": ["r²SCAN single point with electric field gradients (5 atoms, 3,645 k-points): 15 s on 16 vCPUs (AMD EPYC).", "r²SCAN single point with electric field gradients (5 atoms, 2,000 k-points): 32 s on 4 vCPUs (AMD EPYC).", "r²SCAN single point (5 atoms, 864 k-points): 23 s on 4 vCPUs (AMD EPYC).", "Together these used 7.7 vCPU-minutes."]}}